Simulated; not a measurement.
{"formula": "Cs2KNaH4", "space_group": "P2/m", "property": "band gap", "method": {"name": "HSE06, without phonons or spin–orbit coupling, but for the values that name the coupling", "program": "dft", "known_error": "In our tests on 150 semiconductors to which it gave 1 to 4 eV, HSE06 missed the measured gap by 0.3 eV on average, and was up to about 1 eV too narrow in ionic ones."}, "notes": ["Coordinates of k are in the reciprocal axes of the conventional cell."], "structure": {"cell": {"a": 6.99, "b": 4.093, "c": 7.275, "beta": 108.33}, "sites": [["Cs", "1a", 0, 0, 0], ["Cs", "1e", 0.5, 0.5, 0], ["K", "1f", 0, 0.5, 0.5], ["Na", "1g", 0.5, 0, 0.5], ["H", "2m", 0.2556, 0, 0.7087], ["H", "2n", 0.2713, 0.5, 0.2898]], "relaxed_in": "r²SCAN", "starting_structure": "a calculated one from the Alexandria database"}, "values": {"band_gap_eV": 3.18, "gap_type": "direct", "valence_top_at": "Γ", "conduction_bottom_at": "Γ", "least_direct_gap_eV": 3.18, "band_gap_with_spin_orbit_eV": 3.18}, "ground_state": {"method": "r²SCAN", "program": "dft", "energy_above_hull_meV_per_atom": 66, "band_gap_eV": 2.61, "magnetic_order": "none"}, "notes_on_the_results": {"notes": ["The valence bands are as high at a point near k = (0.34, 0.5, 0.17), to within 0.01 eV.", "Spin–orbit coupling doesn't change the gap in r²SCAN on this structure, and so is taken not to change HSE06's."]}, "run_times": {"this_property": ["HSE06 single point with band energies (8 atoms, 54 k-points, bands at 8 k-points): 8 s on 16 vCPUs (AMD EPYC).", "r²SCAN+SOC single point with band energies (8 atoms, 54 k-points, with a search for the band edges over many further k-points): 12 s on 16 vCPUs (Intel Xeon).", "Together these used 5.3 vCPU-minutes.", "Of these, the runs added for a study of the band edges with spin–orbit coupling (methods run: r²SCAN+SOC) used 3.2 vCPU-minutes.", "A calculation may also rest on runs that weren't added for it."]}}